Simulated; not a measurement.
{"formula": "Mg8RhIn2", "space_group": "Immm", "property": "relaxed structure and formation energy", "method": {"name": "r²SCAN", "program": "dft", "known_error": "On alloys and other crystals with few anions or none in our tests, it missed measured formation enthalpies by 0.05 eV per atom and volumes by 1.5% on average. Its competing phases and elements may have used any of our builds. Put on one zero, their energies agreed within 0.13 meV per atom in nine of ten, but about one magnetic run in fifty ended in another state."}, "notes": ["A learned potential took the relaxation's first steps, and DFT finished it. No distortion of lower symmetry was looked for, except any that an order of spins or orbitals brings, so the crystal may be unstable against one.", "The hull is built from a list of measured and predicted phases of these elements, in the same method. Most of those were relaxed by a learned potential and then loosely by DFT, which in a few left the potential's cell as it was.", "In our tests the cohesive energies of 22 transition metals missed by 0.4 eV per atom on average, and a compound carries its elements' errors in proportion.", "The states at the Fermi level are averaged over about 0.1 eV.", "A label such as Mg1 counts that element's sites, in the structure's order.", "The formation energy is relative to hcp Mg, fcc Rh and tetragonal In.", "Our list of phases has no other structure of this formula, so none was compared."], "structure": {"cell": {"a": 4.769, "b": 6.812, "c": 14.285}, "sites": [["Mg", "4g", 0, 0.2312, 0], ["Mg", "4i", 0, 0, 0.1775], ["Mg", "8l", 0, 0.2402, 0.3668], ["Rh", "2b", 0, 0.5, 0.5], ["In", "4j", 0.5, 0, 0.319]], "relaxed_in": "r²SCAN", "before_relaxation": {"source": "a calculated one from the Alexandria database", "space_group": "C2/m", "cell": {"a": 15.905, "b": 4.754, "c": 6.939, "beta": 115.47}, "sites": [["Mg", "4i", 0.1284, 0, 0.3965], ["Mg", "4i", 0.137, 0, 0.8814], ["Mg", "4i", 0.3244, 0, 0.8147], ["Mg", "4i", 0.4969, 0, 0.2292], ["Rh", "2a", 0, 0, 0], ["In", "4i", 0.3174, 0, 0.3199]]}}, "values": {"formation_energy_eV_per_atom": -0.2, "energy_above_hull_meV_per_atom": 19, "cohesive_energy_eV_per_atom": 2.37, "band_gap_eV": 0.0, "states_at_fermi_level_per_eV_per_atom": 0.29, "unenhanced_sommerfeld_coefficient_mJ_per_K2_per_mol_of_atoms": 0.68, "density_g_per_cm3": 3.77, "volume_Å3_per_atom": 21.1, "magnetic_order": "none", "dimensions_of_bonding": 3, "is_polar": false, "nearest_neighbours_Å": {"Mg–Rh": 2.6, "Mg–In": 2.97, "Mg–Mg": 2.99}, "neighbours": {"Mg1": "2 Rh at 2.86 Å, 8 Mg (7 at 2.99 to 3.15 and 1 at 3.66 Å) and 2 In at 3.17 Å", "Mg2": "8 Mg (2 at 2.99, 4 at 3.04 and 2 at 3.16 Å) and 4 In (2 at 3.13 and 2 at 3.41 Å)", "Mg3": "1 Rh at 2.60 Å, 3 In (2 at 2.97 and 1 at 3.19 Å) and 6 Mg at 3.04 to 3.27 Å", "Rh": "8 Mg (4 at 2.60 and 4 at 2.86 Å) [distorted cube]", "In": "12 Mg at 2.97 to 3.41 Å [anticuboctahedron]"}, "lowest_mixture_of_other_formulas": [{"formula": "Mg3In", "space_group": "Pm-3m", "share_of_atoms": 0.479, "formation_energy_eV_per_atom": -0.111, "structure_is_from": "the Materials Project"}, {"formula": "Mg3RhIn", "space_group": "Cmcm", "share_of_atoms": 0.31, "formation_energy_eV_per_atom": -0.377, "structure_is_by_analogy": true}, {"formula": "Mg44Rh7", "space_group": "F-43m", "share_of_atoms": 0.211, "formation_energy_eV_per_atom": -0.228, "structure_is_from": "the Materials Project"}], "energy_above_that_mixture_meV_per_atom": 19}, "notes_on_the_results": {"notes": ["The crystal's relaxation began in space group C2/m with 11 atoms in the primitive cell, and ended within 0.03 Å of the higher symmetry of space group Immm.", "No moments survive from a start with parallel spins."]}, "run_times": {"relaxation_and_ground_state": ["The learned potential PET-MAD, first guess at the structure, which DFT may not use (11 atoms): 12 s on 4 vCPUs (AMD EPYC).", "r²SCAN single point, 3 runs (11 atoms): from 11 s (135 k-points, light settings) to 24 s (48 k-points, spin-polarised) on 4 vCPUs (Intel Xeon), summing to 55 s.", "r²SCAN single point (11 atoms, 432 k-points): 7 s on 16 vCPUs (AMD EPYC).", "r²SCAN relaxation, 2 runs (11 atoms): 10 s (432 k-points, 5 steps) and 14 s (160 k-points, 7 steps) on 16 vCPUs (AMD EPYC).", "r²SCAN single point with band energies (11 atoms, 192 k-points, bands at 175 k-points): 12 s on 16 vCPUs (AMD EPYC).", "Together these used 16 vCPU-minutes."]}}